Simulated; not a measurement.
{"formula": "LaCuAu4In2", "space_group": "R-3m", "property": "optical response and colour of a metal", "method": {"name": "r²SCAN", "program": "dft", "known_error": "In our tests on 21 metals, its reflectance near 633 nm missed the measured one by 4 percentage points in the median, but by 19 to 28 in copper, TiN and AuAl₂, and in an earlier test by 38 in VN."}, "notes": ["The spectrum is that of independent particles, without local fields or spin–orbit coupling. The free electrons' damping isn't calculated, but taken as 0.1 eV. The transitions between bands are smeared by 0.1 eV, and their lifetimes, which would smooth peaks and dips, are left out.", "A reflectance is a flat surface's at normal incidence, and the colour is that of its mirror reflection in daylight. They and ε are means over polarisations. The film is free-standing and has that mean ε, and the sunlight is AM1.5G. The sphere is far smaller than the wavelength, and a value for a range is a mean over photon energy.", "r²SCAN puts the filled d bands of Au too high, so any transitions from them begin too low, in a true metal by some tenths of an eV. r²SCAN misplaces the f levels of La, so the transitions from or to them are unreliable.", "The lowest plasmon is taken as the first energy at which ε₁ rises through zero with an ε₂ under 2, or under 5 if that zero is sharp. The strongest peak of energy loss can lie far higher. Over 8 eV ε₁ often grazes zero, so the plasmon can be many eV wide, and another zero could have counted. Its energy hasn't been tested against measurement."], "values": {"unscreened_plasma_energy_of_free_electrons_eV": 5.33, "least_unscreened_plasma_energy_over_polarisations_eV": 3.29, "polarisation_of_plasmon_and_onset": "across c", "lowest_plasmon_eV": 11.5, "interband_onset_eV": null, "reflectance_percent": {"450 nm": 56, "550 nm": 65, "633 nm": 64, "650 nm": 66}, "permittivity_at_633_nm": {"ε1": -8.9, "ε2": 17}, "interband_ε2": {"0.5 eV": 58, "0.75 eV": 45, "1 eV": 48, "1.25 eV": 33, "1.5 eV": 29, "2 eV": 17, "3 eV": 9.3, "5 eV": 6.1}, "plasmonic_quality_−ε1/ε2_at_633_nm": 0.52, "colour_CIELAB": {"L*": 84, "a*": -2, "b*": 7, "C*": 7}, "sunlight_absorbed_by_an_opaque_piece_percent": 32, "daylight_through_a_10_nm_film_percent": 26, "width_of_hyperbolic_range_eV": 0.0, "absorption_of_a_small_sphere_in_water_um2_per_um3": {"400 to 700 nm": 20, "700 to 1350 nm": 3.5}, "mean_interband_ε2_from_800_to_2500_nm": 41}, "structure": {"cell": {"a": 4.582, "c": 27.433}, "sites": [["La", "3a", 0, 0, 0], ["Cu", "3b", 0, 0, 0.5], ["Au", "6c", 0, 0, 0.1368], ["Au", "6c", 0, 0, 0.3976], ["In", "6c", 0, 0, 0.2399]], "relaxed_in": "r²SCAN", "starting_structure": "a calculated one from the Alexandria database"}, "ground_state": {"method": "r²SCAN", "program": "dft", "energy_above_hull_meV_per_atom": 62, "magnetic_order": "none"}, "notes_on_the_results": {"notes": ["The free electrons' plasma energy is 5.33 eV (6.1 across c and 3.3 along c). The plasmon is given for light polarised across c, where the crystal conducts best. With the transitions between bands, the lowest plasmon lies at 11.50 eV, where that polarisation's ε₁ rises through zero and ε₂, with the free electrons' part, is 1.3.", "Up to 8 eV, the mean ε₂ of the transitions between bands has a local peak of 7.6 at 4.7 eV. For light polarised across c, the ε₂ of the transitions between bands is already over 1 at 0.3 eV, the lowest energy that is looked at, so no onset is given. A clear window, in which it stays under 1 just above the plasmon, is looked for only where the plasmon lies under 5 eV.", "Between 0.5 and 5 eV, a small sphere of it in water absorbs with its most prominent peak at 4.28 eV, where its cross-section for each volume is 78 μm² per μm³ and ε is −2.1 + 5.3i for the polarisation that absorbs most. The sphere's plasmon needs ε₁ near −3.5 and a small ε₂.", "From 0.43 eV to 1.09 eV, ε₁ is negative for one polarisation and positive for another, and that is the widest of several such stretches. But to count as hyperbolic it has to be larger in size than ε₂ in both, and no such range is 0.05 eV wide. Within that stretch it comes nearest at 0.61 eV, where ε is −88 + 71i across c and 26 + 45i along c."]}, "run_times": {"this_property": ["r²SCAN single point with independent-particle optics (8 atoms, 400 k-points, 128 bands, k·p interpolation between the k-points): 73 s on 4 vCPUs (AMD EPYC)."]}}